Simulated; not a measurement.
{"formula": "PuI2Br6", "space_group": "C2/c", "property": "relaxed structure and formation energy", "method": {"name": "r²SCAN+rVV10", "program": "dft", "known_error": "On compounds of Pa to Cm in our tests, with or without rVV10, it missed over 50 measured formation enthalpies by 0.07 to 0.08 eV per atom and 147 volumes by 2.2% on average."}, "notes": ["A learned potential took the relaxation's first steps, and DFT finished it. No distortion of lower symmetry was looked for, except any that an order of spins or orbitals brings, so the crystal may be unstable against one.", "The values with spin–orbit coupling rest on a further run, with no atom moved and the spins started along c. All the others leave it out. With Pa to Cm we haven't tested the coupling's effect on the formation energy against measurement, and it can differ much between functionals and between programs.", "The hull is built from a list of measured and predicted phases of these elements, in the same method. Most of those were relaxed by a learned potential and then loosely by DFT, which in a few left the potential's cell as it was.", "In our tests the cohesive energies of Th to Cm missed by up to 1 eV per atom.", "The density takes Pu's mass number as 244.", "A label such as Br1 counts that element's sites, in the structure's order.", "Our list of phases has no other structure of this formula, so none was compared.", "A partly filled 5f shell has several states in r²SCAN, and a calculation can end in one that is up to 0.1 eV per atom above the lowest, with another gap and another ranking of the magnetic orders.", "The moments on plutonium are the spins alone, without the orbital moment, which opposes the spin and is usually as large or larger. The real moments on plutonium, and their order, may be quite different, or they may vanish. With five 5f electrons plutonium's real moment is about 1 μB at most, and with six it is zero, so a larger spin here doesn't mean a larger real moment.", "Plutonium has no stable isotope, so this crystal is radioactive.", "r²SCAN+rVV10 can choose the wrong magnetic order, or give one to a crystal that really has none."], "caution": "Some of these results are doubtful; see the notes after them.", "structure": {"cell": {"a": 13.929, "b": 12.872, "c": 7.756, "beta": 99.18}, "sites": [["Pu", "4e", 0, 0.082, 0.25], ["I", "8f", 0.1368, 0.4993, 0.1632], ["Br", "8f", 0.1056, 0.0731, 0.9656], ["Br", "8f", 0.1219, 0.2225, 0.4075], ["Br", "8f", 0.134, 0.353, 0.9096]], "relaxed_in": "r²SCAN+rVV10", "before_relaxation": {"source": "a calculated one from the Alexandria database", "space_group": "C2/c", "cell": {"a": 15.453, "b": 13.872, "c": 8.013, "beta": 95.84}, "sites": [["Pu", "4e", 0, 0.0713, 0.25], ["I", "8f", 0.1369, 0.4999, 0.1645], ["Br", "8f", 0.094, 0.0705, 0.9565], ["Br", "8f", 0.1107, 0.2045, 0.3807], ["Br", "8f", 0.1371, 0.3678, 0.9141]]}}, "values": {"formation_energy_eV_per_atom": -0.858, "energy_above_hull_meV_per_atom": 53, "cohesive_energy_eV_per_atom": 2.58, "band_gap_eV": 0.1, "gap_is_direct": true, "least_direct_gap_eV": 0.1, "density_g_per_cm3": 4.73, "volume_Å3_per_atom": 38.13, "magnetic_order": "ferromagnetic", "kind_of_order_is_decided_in_this_method": false, "net_moment_μB_per_formula_unit": 4.0, "formation_energy_with_spin_orbit_eV_per_atom": -0.872, "band_gap_with_spin_orbit_eV": 0.07, "dimensions_of_bonding": 1, "is_polar": false, "nearest_neighbours_Å": {"Pu–Br": 2.64, "I–Br": 2.7}, "neighbours": {"Pu": "6 Br (2 at 2.64, 2 at 2.84 and 2 at 2.86 Å) [PuBr₆ octahedron, angles 78 to 98°]", "I": "2 Br at 2.70 and 2.72 Å (178° apart)", "Br1": "2 Pu at 2.84 and 2.86 Å (102° apart)", "Br2": "1 Pu at 2.64 Å", "Br3": "2 I at 2.70 and 2.72 Å (91° apart)"}, "lowest_mixture_of_other_formulas": [{"formula": "PuBr4", "space_group": "C2/c", "share_of_atoms": 0.556, "formation_energy_eV_per_atom": -1.583, "structure_is_by_analogy": true}, {"formula": "IBr", "space_group": "Cmcm", "share_of_atoms": 0.444, "formation_energy_eV_per_atom": -0.07, "structure_is_from": "the Materials Project"}], "energy_above_that_mixture_meV_per_atom": 53}, "notes_on_the_results": {"notes": ["Through its 6 Br, Pu shares edges with 2 Pu. That count leaves out I.", "The strongest bonds, judged by their lengths, form chains, and the shortest contact between those is Br–Br at 3.66 Å.", "The formation energy is relative to distorted δ-Pu (not its usual form, antiferromagnetic in r²SCAN+rVV10, unlike the real metal), solid I₂ and solid Br₂.", "The magnetic order is undecided, since the lowest states are too close to rank with confidence.", "The band gap is direct, at Γ. Both edges of the gap belong to the majority spin. r²SCAN puts the filled 5f levels of plutonium too high and the empty ones too low, so the real gap may be much wider than r²SCAN's, as it was by 1.5 to 2 eV in our tests of three dioxides.", "Spin–orbit coupling changes the gap by at most a third, and on average narrows the direct gaps by under a third of the least one, so the bands are taken not to be inverted by it."]}, "run_times": {"relaxation_and_ground_state": ["The learned potential PET-OMat, first guess at the structure, which DFT may not use (18 atoms): 9 s on 4 vCPUs (AMD EPYC).", "r²SCAN+rVV10 single point, 18 runs (spin-polarised): from 40 s (18 atoms, 30 k-points, light settings) to 3.0 min (36 atoms, 32 k-points, light settings) on 16 vCPUs, summing to 33 min.", "r²SCAN+rVV10 relaxation, 5 runs (spin-polarised): from 4.0 min (18 atoms, 75 k-points, 2 steps) to 21 min (36 atoms, 80 k-points, 2 steps) on 16 vCPUs (Intel Xeon), summing to 59 min.", "r²SCAN+rVV10 single point with band energies, 3 runs (18 atoms, spin-polarised): from 1.8 min (48 k-points, bands at 11 k-points) to 4.8 min (160 k-points, bands at 115 k-points) on 16 vCPUs (Intel Xeon), summing to 11 min.", "r²SCAN+rVV10+SOC single point with band energies, 2 runs (18 atoms, 48 k-points): 7.1 min (bands at 11 k-points) and 35 min (with a search for the band edges over many further k-points) on 16 vCPUs (Intel Xeon).", "Together these used 39 vCPU-hours."]}}